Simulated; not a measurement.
{"material": "P4₂/nmc Nb₄O₅(100) on P6₃/mmc MnAs(10-10)", "family": "joints between two conductors", "design": {"substrate": "MnAs", "film": "Nb4O5", "fit": 1}, "method": "One abrupt interface between two stoichiometric slabs in vacuum, at 0 K, with the film strained to the substrate. Indices are on the axes of each space group's standard setting. Each crystal was relaxed beforehand in r²SCAN+rVV10 in VASP. The learned potential PET-MAD ranked its faces and endings, and with D3 chose the arrangement, and but for magnetic metals and some other magnets set the film's thinning and inner displacements and each slab's far face, which DFT holds as they are. r²SCAN+rVV10 in our DFT code (PAW, 480 eV, dipole correction) relaxed up to 6 Å on each side of the interface, and the same atoms of each slab alone, for up to three pairs of endings. The values are those of the pair with the highest work of separation less the cost of its two cuts, which is the potential's less what the bare slabs gain in DFT.", "check_against_measurements": {"summary": "The works were compared with published values for 30 pairs. The 6 pairs of solid elements, whose values rest on estimated surface energies, were 0.27 J/m² off (root mean square), but the 24 of a metal on a carbide, nitride or boride, mostly measured as liquid drops and then raised by 28% (the median by which the solid metals' calculated surface energies exceed their liquids' measured surface tensions), were 1.3 J/m² too high on average, and their differences hardly beat predicting none (1.15 against 1.26 J/m²). The work functions of 41 faces, nearly all of elements, were 0.31 eV off, and 0.11 eV too low on average. Works between other compounds, and the distance, are unchecked. About a fifth of the library was added after this comparison: most of its magnets, ordered alloys and semimetals, every crystal of over 24 atoms, and those with Pr, Nd or a noble gas.", "properties": {"work of separation": {"bar": "missed, with an error in a change of 1.18 J/m², against a bar of 0.45 and 1.44 for predicting no change", "least_change_taken_as_resolved": "1.45 J/m²"}, "contact potential": {"bar": "missed, with an error in a change of 0.41 eV, against a bar of 0.30 and 0.82 for predicting no change", "least_change_taken_as_resolved": "0.45 eV"}}}, "warnings": ["r²SCAN often makes a magnetic metal's moments too large, as it may MnAs's.", "Nothing tests how far the two crystals would react in time, or whether this interface could be grown. Other faces, endings or oxygen contents can give very different values."], "caution": "Some of these results are doubtful; see the notes after them.", "substrate": {"formula": "MnAs", "space_group": "P6_3/mmc", "lattice_lengths_A": [3.736, 3.736, 5.686], "face": "(10-10)", "cells_in_the_ending": 1, "outer_planes_before_relaxing": "As, Mn₂ at 1.1 Å, As at 2.2 Å", "on_the_relaxed_bare_face": "each element's outermost atom lies at a depth of 0.0 Å for As and 1.1 Å for Mn", "bare_work_function_eV": 4.9}, "film": {"formula": "Nb4O5", "space_group": "P4_2/nmc", "lattice_lengths_A": [6.645, 6.645, 4.8], "face": "(100)", "cells_in_the_ending": 1, "outer_planes_before_relaxing": "Nb₂O, NbO₂ at 1.4 Å, NbO₂ at 1.9 Å", "on_the_relaxed_bare_face": "each element's outermost atom lies at a depth of 0.0 Å for O and 0.7 Å for Nb", "note": "The lattice lengths are the unstrained crystal's, and the bare levels the strained film's.", "bare_work_function_eV": 4.02}, "fit": "2 cells of Nb₄O₅(100) on 3 of MnAs(10-10), with [010] along [1-21-3], in 63.7 Å² and 120 atoms; the film is strained by +4.2% and −4.1% in the plane and +0.4% along its normal", "values": {"work_of_separation_J_per_m2": 2.45, "shortest_distance_across_A": 2.16, "contact_potential_eV": -0.88}, "standard_errors": {}, "definitions": {"work_of_separation_J_per_m2": "The energy to part the interface into two relaxed slabs, with the film still strained.", "shortest_distance_across_A": "The shortest distance between an atom of the substrate and one of the film.", "contact_potential_eV": "The film's work function less the substrate's, on the bare faces that join."}, "search": ["the learned potential PET-MAD, with D3's dispersion, relaxed 30 placings of 3 pairs of endings, and has a work of separation of 3.39 J/m² for this one", "MnAs ends, before relaxing and in one cell of its face, in As, Mn₂ at 1.1 Å, As at 2.2 Å", "Nb₄O₅ ends, before relaxing and in one cell of its face, in Nb₂O, NbO₂ at 1.4 Å, NbO₂ at 1.9 Å", "the potential has no spin, and was given V in place of Mn", "in the search, magnetic MnAs kept its bulk's structure throughout"], "other_endings": ["in the same DFT with Nb₄O₅ ending in NbO₂, Nb₂O at 1.4 Å, NbO₂ at 2.8 Å, which ranks 0.92 J/m² behind: contact potential −0.79 eV and work of separation 1.48 J/m², with a bare work function of 4.11 eV for Nb₄O₅ and O–Mn nearest across (its joined cell's furthest atom, of O, moved 1.70 Å; less sure, for a rearranged joined cell and an unsettled relaxation)"], "bonding": "shortest distance across 2.16 Å (O–Mn, the film's atom first); contacts within 1.17 times their covalent radii and 0.7 Å of both atoms' shortest: O–Mn 4.7 per nm² at 2.16–2.25 Å, Nb–As 15.7 per nm² at 2.56–3.18 Å, Nb–Mn 6.3 per nm² at 2.64–3.13 Å", "magnetism": ["bulk MnAs is ferromagnetic, with 3.8 µB on Mn and 3.6 µB for each formula unit, which came lowest from 6 collinear starts in VASP's r²SCAN before it was relaxed, by 61 meV for each magnetic atom; longer and non-collinear orders weren't tried, and the real crystal's may differ", "in our DFT code's spheres, which differ from VASP's, its magnetic atoms nearest the interface have 3.2 to 3.7 µB on Mn, against 3.8 µB on Mn at the bare face; inside the slab they have 3.7 µB on Mn", "with spins started as in the bulk, the joined cell has 85.1 µB, and its parts 89.1"], "moments_of_the_structures_atoms_bohr_magnetons": [-0.24, 3.88, 3.88, -0.16, -0.18, 3.69, 3.7, -0.16, -0.16, 3.63, 3.65, -0.17, -0.17, 3.64, 3.66, -0.1, -0.25, 3.88, 3.88, -0.16, -0.18, 3.69, 3.69, -0.17, -0.15, 3.68, 3.69, -0.18, -0.15, 3.48, 3.18, -0.04, -0.25, 3.88, 3.88, -0.16, -0.18, 3.69, 3.68, -0.17, -0.16, 3.62, 3.64, -0.16, -0.1, 3.43, 3.48, -0.04, -0.27, -0.0, -0.0, -0.0, 0.0, -0.01, 0.0, 0.0, 0.01, 0.01, -0.0, -0.0, 0.0, 0.0, 0.12, -0.11, -0.13, -0.03, 0.11, -0.0, 0.0, -0.0, -0.0, -0.06, 0.02, 0.02, 0.01, -0.03, -0.01, -0.0, -0.01, -0.01, 0.02, -0.1, -0.33, 0.0, 0.01, 0.01, -0.0, 0.0, -0.0, -0.0, -0.01, -0.01, -0.01, -0.0, -0.0, 0.0, 0.0, 0.0, 0.12, -0.11, -0.13, -0.03, 0.1, -0.0, 0.0, -0.0, -0.0, -0.03, 0.03, 0.04, 0.02, -0.01, -0.0, 0.0, -0.02, -0.01, 0.03, -0.07, -0.46, 0.06], "structure": {"cell_A": [[3.736, 5.686, 0.0], [-7.472, 5.686, 0.0], [0.0, 0.0, 38.4]], "symbols": "As Mn Mn As As Mn Mn As As Mn Mn As As Mn Mn As As Mn Mn As As Mn Mn As As Mn Mn As As Mn Mn As As Mn Mn As As Mn Mn As As Mn Mn As As Mn Mn As Nb O O O O Nb Nb Nb O Nb O O O O Nb Nb Nb O Nb O O O O Nb Nb Nb O Nb O O O O Nb Nb Nb O Nb O O O O Nb Nb Nb O Nb O O O O Nb Nb Nb O Nb O O O O Nb Nb Nb O Nb O O O O Nb Nb Nb O", "substrate_atoms": 48, "positions_from_the_learned_potential_A": [[-3.74, 7.11, 6.74], [-1.87, 5.69, 7.81], [-1.87, 8.53, 7.81], [-3.74, 4.26, 8.89], [-1.87, 7.11, 9.97], [-3.74, 5.69, 11.05], [-3.74, 8.53, 11.05], [-1.87, 9.95, 12.13], [-3.74, 7.11, 13.21], [-1.87, 5.69, 14.28], [-1.87, 8.53, 14.28], [-3.74, 4.26, 15.36], [-1.87, 7.11, 16.44], [-3.74, 5.69, 17.52], [-3.74, 8.53, 17.52], [-1.87, 9.95, 18.6], [0.0, 1.42, 6.74], [-5.6, 5.69, 7.81], [-5.6, 8.53, 7.81], [-3.74, 9.95, 8.89], [-5.6, 7.11, 9.97], [-7.47, 5.69, 11.05], [0.0, 2.84, 11.05], [1.87, 4.26, 12.13], [0.0, 1.42, 13.21], [-5.6, 5.69, 14.28], [-5.6, 8.53, 14.28], [-3.74, 9.95, 15.36], [-5.6, 7.11, 16.44], [0.0, 0.0, 17.52], [-0.0, 2.84, 17.52], [1.87, 4.26, 18.6], [0.0, 7.11, 6.74], [1.87, 5.69, 7.81], [-1.87, 2.84, 7.81], [-0.0, 4.26, 8.89], [-1.87, 1.42, 9.97], [0.0, 5.69, 11.05], [-3.74, 2.84, 11.05], [-1.87, 4.26, 12.13], [0.0, 7.11, 13.21], [1.87, 5.69, 14.28], [-1.87, 2.84, 14.28], [-0.0, 4.26, 15.36], [-1.87, 1.42, 16.44], [-0.0, 5.69, 17.52], [-3.74, 2.84, 17.52], [-1.87, 4.26, 18.6], [0.9, 3.87, 31.33], [-4.56, 5.68, 31.66], [-2.58, 8.72, 31.64], [-6.14, 7.62, 31.09], [-4.65, 9.98, 31.22], [-0.65, 0.82, 31.07], [-3.28, 9.57, 29.84], [-5.5, 6.18, 29.82], [-3.62, 7.32, 29.7], [-0.64, 0.79, 28.43], [-6.24, 7.5, 28.34], [2.83, 4.31, 28.36], [-4.7, 5.64, 27.89], [-2.56, 8.85, 27.9], [0.92, 3.83, 27.76], [-3.93, 9.32, 26.45], [-5.46, 6.99, 26.46], [-7.32, 5.84, 26.46], [0.91, 3.84, 25.09], [-4.69, 5.62, 25.04], [-2.53, 8.85, 25.03], [-6.2, 7.53, 24.54], [2.83, 4.32, 24.61], [-0.6, 0.8, 24.56], [-3.26, 9.53, 23.22], [-5.49, 6.14, 23.1], [-3.58, 7.2, 23.12], [-0.64, 0.74, 21.88], [-6.26, 7.48, 21.66], [2.68, 4.3, 21.96], [-4.76, 5.62, 21.17], [-2.6, 8.76, 21.37], [0.89, 3.77, 21.11], [-3.73, 9.81, 20.15], [-5.53, 7.24, 19.49], [-0.0, 0.5, 19.62], [-2.84, 6.71, 31.33], [-0.82, 2.84, 31.66], [1.16, 5.87, 31.64], [-2.4, 4.78, 31.09], [-0.91, 7.14, 31.22], [-4.39, 3.66, 31.07], [0.45, 6.72, 29.84], [-1.77, 3.33, 29.82], [0.11, 4.48, 29.7], [-4.37, 3.63, 28.43], [-2.51, 4.66, 28.34], [-0.91, 7.16, 28.36], [-0.97, 2.8, 27.89], [1.18, 6.0, 27.9], [-2.82, 6.67, 27.76], [-0.19, 6.48, 26.45], [-1.72, 4.15, 26.46], [-3.58, 3.0, 26.46], [-2.83, 6.68, 25.09], [-0.95, 2.78, 25.04], [1.21, 6.01, 25.03], [-2.46, 4.67, 24.53], [-0.89, 7.15, 24.56], [-4.31, 3.63, 24.48], [0.47, 6.67, 23.11], [-1.73, 3.33, 23.05], [0.19, 4.32, 23.04], [-4.29, 3.63, 21.8], [-2.44, 4.78, 21.68], [-0.95, 7.22, 21.75], [-1.04, 2.63, 21.12], [1.12, 6.0, 21.19], [-3.07, 6.75, 21.16], [-0.79, 5.83, 20.21], [-1.63, 1.77, 19.18], [0.05, 7.2, 18.97]], "relaxed_positions_A": [[-3.74, 7.11, 6.74], [-1.87, 5.69, 7.81], [-1.87, 8.53, 7.81], [-3.74, 4.26, 8.89], [-1.87, 7.11, 9.97], [-3.74, 5.69, 11.05], [-3.74, 8.53, 11.05], [-1.87, 9.95, 12.13], [-3.74, 7.11, 13.21], [-1.89, 5.7, 14.25], [-1.89, 8.54, 14.26], [-3.74, 4.27, 15.31], [-1.91, 7.14, 16.41], [-3.76, 5.7, 17.47], [-3.81, 8.52, 17.58], [-1.76, 9.93, 18.53], [0.0, 1.42, 6.74], [-5.6, 5.69, 7.81], [-5.6, 8.53, 7.81], [-3.74, 9.95, 8.89], [-5.6, 7.11, 9.97], [-7.47, 5.69, 11.05], [0.0, 2.84, 11.05], [1.87, 4.26, 12.13], [0.0, 1.42, 13.21], [-5.61, 5.68, 14.32], [-5.59, 8.52, 14.32], [-3.75, 9.94, 15.41], [-5.64, 7.08, 16.51], [-0.06, 0.01, 17.62], [-0.08, 2.85, 17.23], [1.44, 4.0, 18.72], [0.0, 7.11, 6.74], [1.87, 5.69, 7.81], [-1.87, 2.84, 7.81], [0.0, 4.26, 8.89], [-1.87, 1.42, 9.97], [0.0, 5.69, 11.05], [-3.74, 2.84, 11.05], [-1.87, 4.26, 12.13], [0.0, 7.11, 13.21], [1.89, 5.67, 14.24], [-1.86, 2.84, 14.26], [-0.01, 4.3, 15.22], [-1.87, 1.37, 16.37], [-0.02, 5.67, 17.33], [-3.74, 2.84, 17.44], [-1.88, 4.38, 18.5], [0.92, 3.86, 31.4], [-4.53, 5.67, 31.73], [-2.55, 8.71, 31.71], [-6.11, 7.62, 31.16], [-4.62, 9.98, 31.28], [-0.63, 0.81, 31.14], [-3.26, 9.56, 29.91], [-5.48, 6.17, 29.89], [-3.6, 7.31, 29.77], [-0.61, 0.78, 28.5], [-6.22, 7.5, 28.41], [2.85, 4.31, 28.43], [-4.68, 5.64, 27.95], [-2.53, 8.84, 27.96], [0.94, 3.82, 27.83], [-3.9, 9.31, 26.52], [-5.43, 6.98, 26.52], [-7.29, 5.84, 26.52], [0.93, 3.84, 25.16], [-4.66, 5.62, 25.11], [-2.5, 8.85, 25.1], [-6.19, 7.51, 24.61], [2.86, 4.3, 24.64], [-0.58, 0.8, 24.61], [-3.22, 9.54, 23.25], [-5.47, 6.14, 23.18], [-3.53, 7.22, 23.17], [-0.61, 0.75, 21.94], [-6.23, 7.46, 21.74], [2.78, 4.32, 21.95], [-4.72, 5.63, 21.2], [-2.57, 8.8, 21.36], [0.94, 3.78, 21.27], [-3.8, 9.69, 20.06], [-5.47, 7.11, 19.69], [-0.12, 0.43, 19.76], [-2.81, 6.7, 31.4], [-0.8, 2.83, 31.73], [1.19, 5.87, 31.71], [-2.38, 4.77, 31.16], [-0.88, 7.14, 31.28], [-4.36, 3.65, 31.14], [0.48, 6.72, 29.91], [-1.74, 3.33, 29.89], [0.14, 4.47, 29.77], [-4.35, 3.63, 28.5], [-2.48, 4.66, 28.41], [-0.88, 7.15, 28.43], [-0.94, 2.8, 27.95], [1.2, 6.0, 27.96], [-2.79, 6.66, 27.83], [-0.16, 6.47, 26.52], [-1.69, 4.14, 26.52], [-3.56, 2.99, 26.52], [-2.8, 6.68, 25.16], [-0.93, 2.78, 25.11], [1.23, 6.0, 25.1], [-2.45, 4.66, 24.59], [-0.88, 7.14, 24.62], [-4.3, 3.63, 24.54], [0.49, 6.7, 23.19], [-1.73, 3.33, 23.12], [0.2, 4.35, 23.15], [-4.31, 3.65, 21.84], [-2.44, 4.75, 21.79], [-0.95, 7.18, 21.79], [-1.01, 2.64, 21.16], [1.17, 6.0, 21.32], [-3.0, 6.72, 21.26], [-0.64, 5.83, 20.25], [-1.53, 1.92, 19.23], [0.3, 7.11, 19.04]], "largest_force_eV_per_A": 0.079}, "notes_on_the_results": {"warnings": ["The joined cell has rearranged, moving an atom of Nb in Nb₄O₅ by 2.3 Å, and another search could end elsewhere."]}, "run_times": ["structure search with the learned potential PET-MAD and D3 (120 atoms): 296 s on 16 vCPUs (AMD EPYC).", "r²SCAN+rVV10 relaxation of a slab in our DFT code, 7 runs (48 to 120 atoms): 93 to 4,113 s each on 16 vCPUs (AMD EPYC, Intel Xeon).", "r²SCAN+rVV10 single point of a slab in our DFT code (120 atoms): 3,844 s on 60 vCPUs (AMD EPYC).", "r²SCAN+rVV10 single point of a slab in our DFT code, 3 runs (48 to 72 atoms): 67 to 77 s each on 16 vCPUs (AMD EPYC, Intel Xeon).", "r²SCAN+rVV10 relaxation of a slab in our DFT code (120 atoms): 3,733 s on 16 vCPUs (AMD EPYC).", "r²SCAN+rVV10 single point of a slab in our DFT code (120 atoms): 772 s on 60 vCPUs (Intel Xeon)."]}